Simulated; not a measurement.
{"subject": "Diffusion of one Ti adatom on Pt(111)", "series": ["Adatoms on Pt(111), in which the adatom changes", "Ti adatoms on metals' close-packed faces, in which the substrate's metal changes"], "substrate": "The cell has Pt₆₄ and one adatom, in 11.10 × 11.10 Å at 60°, and is 22.3 Å high. It was cut from the fcc crystal (a = 3.926 Å in r²SCAN+rVV10), with close-packed rows along x, and its lowest 32 atoms are held. The clean slab was relaxed in each semilocal method, also from one random shake, which found nothing lower by over 0.02 eV. No other reconstruction was tried, whatever the real face does.", "method": {"r²SCAN+rVV10": "Plane-wave PAW in the DFT code, with a cutoff of 570 eV (the middle of a smooth one), 3 × 3 k-points centred on Γ, Gaussian smearing of 0.15 eV extrapolated to zero, and a dipole correction. Sites and saddles were run without spin, unless a test of each found a lower magnetic state. Each site and saddle is converged to 0.03 eV/Å on DFT's own forces, and each saddle's DFT curvature along its path is negative or nearly zero, unless a doubt says otherwise. Forces had an SCF tolerance of 1e-6 eV an atom, which is looser than the default. Each energy had the default, and the program's search for lower electronic states.", "PBEsol": "Converged in the same way at its own lattice constant (-0.2%), with a cutoff of 420 eV. Its points began at r²SCAN+rVV10's, and it had no search of its own for other sites or paths.", "RPBE": "Converged in the same way at its own lattice constant (+1.7%), with a cutoff of 420 eV. Its points began at r²SCAN+rVV10's, and it had no search of its own for other sites or paths.", "search": "The learned potential PET-MAD-S v1.6.0 and then PET-OMAD-S v1.0.0, corrected to this case's 14 r²SCAN+rVV10 points, proposed the structures. From 6 unlike places it found 2 sites and traced 1 path between sites, and 4 exchanges with one surface atom, of which DFT followed the lowest if it came within about 0.6 eV of the hops. Every energy here is DFT's, but which sites a saddle joins, and the stability of each point in other directions, rest on that corrected potential. An exchange that DFT didn't follow can still end far below the adatom's lowest site.", "left_out": "The energies have no zero-point or thermal part, and no spin–orbit coupling. The cell is neutral, and the surface has no defects but those named."}, "known_errors": ["Against 87 measured barriers on flat faces, mostly of metals, r²SCAN+rVV10's median error is 26% (0.08 eV), more often too high than too low, which misses our mark of 20%. Between cases that share an adatom or a substrate and differ by over 0.1 eV, it has the right order in 169 of 186 pairs, with a mean error of 47% of the mean difference. The measurements have errors too, and those of different laboratories sometimes differ severalfold. On the 67 that all three have, the median errors are 25% in r²SCAN+rVV10, 26% in PBEsol and 19% in RPBE.", "Against 26 measured adsorption energies of metal atoms, nearly all on metals, r²SCAN+rVV10's median error is 26% (0.53 eV; always guessing the measured median gives 15%), and it binds too strongly in 21. That misses our mark of 10%.", "A harder search from other starts, begun on another potential, was made for 24 random cases of this sort. It changed none of 31 barriers by over 0.03 eV, and 2 more had a value in only one of the searches. Rearranged structures are only met by chance, and it met one over 0.1 eV below the usual search's lowest in 1 of those cases. In one its lowest site was 1.6 eV (20%) higher.", "In 15 random cases on flat metals, two more layers with a finer k-mesh and more vacuum changed barriers by a mean of 0.01 eV (2% of their mean size) and at most 0.03 eV, and adsorption energies by a mean of 0.04 eV (1% or less of their mean size) and at most 0.14 eV. In 1 case the larger cell gave no barrier. In one more the two cells' lowest sites were unlike structures, 2.8 eV apart.", "In 11 random cases on flat metals, a wider cell changed barriers by a mean of 0.01 eV (3% of their mean size) and at most 0.07 eV, and adsorption energies by a mean of 0.04 eV (1% of their mean size) and at most 0.11 eV. In one more the two cells' lowest sites were unlike structures, 1.1 eV apart."], "meanings": "An adsorption energy is from the clean slab and the free atom, and is negative where the atom binds. A barrier for hopping is the highest saddle on the lowest route that was found from the adatom's lowest site to a copy of it, less that site's energy. A structure counts as rearranged, and not as a site, if an atom of the slab has left its place, or if the adatom lies over 2 Å below where it would touch the slab from above (by covalent radii).", "doubts": ["Some of these results are doubtful; see the notes after them."], "energies_eV": {"barrier for hopping, in the easiest direction": {"r²SCAN+rVV10": 0.244, "PBEsol": 0.263, "RPBE": 0.229}, "adsorption energy": {"r²SCAN+rVV10": -6.652, "PBEsol": -7.357, "RPBE": -6.32}}, "agreement_between_methods": ["The barrier for hopping spans 0.034 eV among these 3 methods, or 14% of their mean size.", "The adsorption energy spans 1.037 eV among these 3 methods, or 15% of their mean size.", "They agree on the sign of each energy that more than one of them gives."], "rates_per_second": {"about": "At 25, 100, 250 and 400 °C, for crossing one copy of that saddle from the site that its barrier counts from, by transition-state theory with no tunnelling or recrossing. Every method takes r²SCAN+rVV10's prefactors, which treat the adatom alone, on a held slab, as a quantum harmonic oscillator. The prefactors haven't been checked against measurements, and an error of 0.1 eV in a barrier changes a rate 49-fold at 25 °C and 5.6-fold at 400 °C.", "hopping, in the easiest direction": {"prefactor": "4.1e12, 4.1e12, 4.1e12, 4.1e12 (from vibrations of 5.3, 5.3 and 9.6 THz at the site, and 6.9 and 9.5 THz across the saddle)", "r²SCAN+rVV10": "3.1e8, 2.1e9, 1.8e10, 6.1e10", "PBEsol": "1.5e8, 1.2e9, 1.2e10, 4.4e10", "RPBE": "5.5e8, 3.3e9, 2.5e10, 7.9e10", "fastest_over_slowest": "3.8, 2.9, 2.1, 1.8"}}, "routes_in_r²SCAN+rVV10": {"barrier for hopping, in the easiest direction": "Routes of this height span the whole plane. On the corrected potential one of them has 2 moves, of 1.6 and 1.6 Å, and advances by (1.4, -2.4) Å."}, "sites_and_saddles_in_r²SCAN+rVV10": {"lowest site": {"place": "an hcp hollow (above an atom of the second layer)", "nearest_neighbours_A": "3 Pt at 2.33", "height_over_the_clean_slab's_outermost_atom_A": 1.64, "most_displaced_atom_of_the_slab": "Pt, by 0.15 Å", "adatom's_Bader_charge_e": 1.46, "adatom's_Hirshfeld_moment_muB": 0.0, "change_in_the_work_function_eV": -1.24, "atoms_around_the_adatom_A": "Ti 0.00 0.00 0.00; Pt 1.50 0.87 -1.55; Pt 0.00 -1.73 -1.55; Pt -1.50 0.86 -1.55; Pt 2.79 -1.61 -1.62; Pt 0.00 3.22 -1.62; Pt -2.79 -1.61 -1.62; Pt 0.00 0.00 -3.84"}, "saddle of the hop": {"energy_over_the_lowest_site_eV": 0.244, "place": "a bridge", "nearest_neighbours_A": "2 Pt at 2.27, 1 Pt at 2.70", "height_over_the_clean_slab's_outermost_atom_A": 1.63, "most_displaced_atom_of_the_slab": "Pt, by 0.21 Å", "adatom's_Bader_charge_e": 1.46, "adatom's_Hirshfeld_moment_muB": 0.0, "change_in_the_work_function_eV": -1.2, "adatom's_rough_share_of_the_motion_along_the_path": 0.9, "atoms_around_the_adatom_A": "Ti 0.00 0.00 0.00; Pt 1.59 -0.04 -1.61; Pt -1.59 -0.04 -1.61; Pt 0.00 2.29 -1.44; Pt 0.00 -2.37 -1.47; Pt 0.00 -0.85 -3.84; Pt 2.82 2.39 -1.62; Pt -2.82 2.39 -1.62; Pt 2.81 -2.48 -1.63; Pt -2.81 -2.48 -1.63"}, "other site 1": {"energy_over_the_lowest_site_eV": 0.029, "place": "an fcc hollow (above no atom of the second layer)", "nearest_neighbours_A": "3 Pt at 2.33", "height_over_the_clean_slab's_outermost_atom_A": 1.68, "most_displaced_atom_of_the_slab": "Pt, by 0.18 Å", "adatom's_Bader_charge_e": 1.45, "adatom's_Hirshfeld_moment_muB": 0.0, "change_in_the_work_function_eV": -1.22, "atoms_around_the_adatom_A": "Ti 0.00 0.00 0.00; Pt 0.00 1.73 -1.55; Pt 1.50 -0.87 -1.55; Pt -1.50 -0.87 -1.55; Pt 2.79 1.61 -1.66; Pt 0.00 -3.22 -1.66; Pt -2.79 1.61 -1.66"}}, "clean_surface": {"work_function_eV": {"r²SCAN+rVV10": 5.83, "PBEsol": 5.81, "RPBE": 5.55}, "top_layer's_d_band_centre_from_the_Fermi_level_eV": {"r²SCAN+rVV10": {"Pt": -2.36}}}, "free_atom": {"moment_muB": {"r²SCAN+rVV10": 4.0, "PBEsol": 4.0, "RPBE": 3.7}, "note": "Each is that method's lowest state, while the real atom has 2 unpaired electrons (by ASE's table)."}, "notes_on_the_results": {"doubts": ["For the lowest site, saddle of the hop, other site 1 and clean slab, the program warned in r²SCAN+rVV10 that it couldn't rule out a lower magnetic state."]}, "run_times": ["r²SCAN+rVV10 relaxation of a bulk metal in the DFT code (1 atoms): 10 s on 8 vCPUs (AMD EPYC).", "r²SCAN+rVV10 relaxation of a clean slab (64 atoms): 1,161 s on 16 vCPUs (AMD EPYC).", "search for sites and paths on the learned potential PET-MAD-S v1.6.0 (65 atoms): 230 s on 8 vCPUs (AMD EPYC).", "r²SCAN+rVV10 single points that steer the search in the DFT code, 4 runs (65 atoms): 152 to 863 s each on 16 vCPUs (AMD EPYC, Intel Xeon, Intel Xeon 6975P-C).", "search for sites and paths on the learned potential PET-OMAD-S v1.0.0, corrected to the DFT points so far, 2 runs (65 atoms): 91 to 122 s each on 8 vCPUs (AMD EPYC).", "r²SCAN+rVV10 points that settle a minimum, and its search for lower states, in the DFT code, 2 runs (65 atoms): 2,849 to 3,113 s each on 16 vCPUs (AMD EPYC 9755, Intel Xeon).", "r²SCAN+rVV10 points that settle a saddle, and its search for lower states, in the DFT code (65 atoms): 2,158 s on 16 vCPUs (AMD EPYC).", "r²SCAN+rVV10 single point of a clean slab, with the search for lower states, in the DFT code (64 atoms): 1,027 s on 16 vCPUs (AMD EPYC).", "r²SCAN+rVV10 states of a free atom in the DFT code (1 atoms): 54 s on 8 vCPUs (AMD EPYC).", "r²SCAN+rVV10 single points for the adatom's vibrations in the DFT code, 2 runs (65 atoms): 374 to 616 s each on 16 vCPUs (AMD EPYC 9755, Intel Xeon).", "PBEsol relaxation of a bulk metal in the DFT code (1 atoms): 7 s on 8 vCPUs (AMD EPYC).", "PBEsol relaxation of a clean slab, 2 runs (64 atoms): 21 to 217 s each on 16 vCPUs (AMD EPYC).", "PBEsol single point of a clean slab, with the search for lower states, in the DFT code (64 atoms): 193 s on 16 vCPUs (AMD EPYC).", "PBEsol states of a free atom in the DFT code (1 atoms): 24 s on 8 vCPUs (AMD EPYC).", "PBEsol points that settle a minimum, and its search for lower states, in the DFT code, 2 runs (65 atoms): 488 to 497 s each on 16 vCPUs (Intel Xeon, Intel Xeon Platinum 8488C).", "PBEsol points that settle a saddle, and its search for lower states, in the DFT code (65 atoms): 461 s on 16 vCPUs (AMD EPYC 9755).", "RPBE relaxation of a bulk metal in the DFT code (1 atoms): 8 s on 8 vCPUs (AMD EPYC).", "RPBE relaxation of a clean slab, 2 runs (64 atoms): 15 to 217 s each on 16 vCPUs (AMD EPYC).", "RPBE single point of a clean slab, with the search for lower states, in the DFT code (64 atoms): 237 s on 16 vCPUs (AMD EPYC).", "RPBE states of a free atom in the DFT code (1 atoms): 65 s on 8 vCPUs (AMD EPYC).", "RPBE points that settle a minimum, and its search for lower states, in the DFT code, 2 runs (65 atoms): 669 to 739 s each on 16 vCPUs (AMD EPYC 9755, Intel Xeon Platinum 8488C).", "RPBE points that settle a saddle, and its search for lower states, in the DFT code (65 atoms): 398 s on 16 vCPUs (AMD EPYC)."]}